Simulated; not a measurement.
{"formula": "La2(SeO3)3", "space_group": "Pnma", "property": "point defect", "of": {"defect": "interstitial Li"}, "method": {"name": "r²SCAN supercell at one k-point, searched from several starting structures in PBEsol, corrected for its size, and set against HSE06's band edges", "program": "VASP 6.6.1, with our DFT code for the band edges and the permittivity, and pydefect 0.10.1 for the correction"}, "notes": ["Charges from +1 to −1 were calculated, in a supercell of 112 atoms whose images lie 11.1 Å apart. There, at one mean-value k-point, away from Γ, VASP relaxed seven defect structures with PBEsol, and then, with r²SCAN, the best at each charge that the defect held. A relaxation stops, often at its first step in the second functional, once it is predicted to gain under 4 meV more in the first or 8 meV in the second, and that gain is counted. One that runs out of steps may have up to 50 meV left. The size correction (after Kumagai and Oba) uses a static permittivity of 11.0 to 12.3 by axis.", "Only its likeliest places were calculated, so a lower one may have been missed. Only the nearest neighbours are listed, so longer bonds may be left out. HSE06 often makes so wide a gap too narrow, by a few tenths of an eV or, in the widest, by over 2 eV, so levels may lie further from one edge or both than is given, and one just inside the true gap may be missed. The edges' error also passes into the formation energies of charged states, and of those with a shallow or localised carrier.", "The remaining notes are on the crystal's structure and ground state.", "The gap in r²SCAN is typically 20 to 30% too narrow, by our tests."], "caution": "Some of these results are doubtful; see the notes after them.", "structure": {"cell": {"a": 8.476, "b": 14.327, "c": 7.1}, "sites": [["La", "8d", 0.1987, 0.0639, 0.1813], ["Se", "4c", 0.4572, 0.25, 0.408], ["Se", "8d", 0.0478, 0.1245, 0.68], ["O", "4c", 0.1565, 0.25, 0.0682], ["O", "8d", 0.0572, 0.6557, 0.7618], ["O", "8d", 0.0745, 0.0403, 0.8508], ["O", "8d", 0.1149, 0.575, 0.413], ["O", "8d", 0.2004, 0.0974, 0.534]], "relaxed_in": "r²SCAN", "starting_structure": "a measured one from the Crystallography Open Database"}, "values": {"host_band_gap_eV": 5.05, "stable_charges": [1], "further_charges_may_be_stable": true, "transition_levels": [], "formation_energy_with_fermi_level_at_valence_band_top_eV": {"+1": -2.13}, "formation_energy_with_fermi_level_in_mid_gap_eV": 0.4, "growth_for_these_energies": {"favours_the_defect": "most", "chemical_potentials_from_elements_at_0_K_eV": {"Li": -2.64}, "in_equilibrium_with": ["solid La₂O₂(SeO₃) from our own calculations", "solid La₄O₄Se₃ from the Materials Project", "solid Li₂SeO₃ (structure by analogy)"]}}, "ground_state": {"method": "r²SCAN", "program": "our DFT code", "energy_above_hull_meV_per_atom": 0, "magnetic_order": "none"}, "notes_on_the_results": {"notes": ["Aligned by the mean electrostatic potential, HSE06's valence-band top lies 0.59 eV below r²SCAN's, and its conduction-band bottom 0.42 eV above r²SCAN's, whose gap is 4.04 eV with the supercell's settings. Unless it is said below, a deep level stays put while those edges move, so its depth changes by that edge's shift.", "At a charge of +1, it has 5 O at 1.85 to 2.21 Å, and 2 O atoms have moved 0.8 Å towards it. At a charge of −1, it has 3 O at 1.80 to 1.87 Å, and 5 O atoms have moved 0.8 to 1.0 Å off their sites.", "From its element at 0 K, whatever else that would form, it costs 2.64 eV less.", "The following capture's numbers are only for information, and aren't settled, since the energy of one of its two charges isn't. At a charge of −1 the defect can capture a hole from the valence-band top, which frees 3.54 eV. The atoms then move, by 11.7 amu^½ Å in mass-weighted distance, and give 1.50 eV to phonons, so the emission peaks at 2.03 eV. Of that relaxation, 0.26 eV is the correction for the cell's size, mostly for the ions' polarisation beyond it. The motion and its forces are only those within the cell. By the forces that set off that motion, the phonons' mean energy is 42 meV, and so the Huang–Rhys factor is 36. That makes the band 0.59 eV wide at half its height in the cold, and 0.72 eV at 300 K. The two states' parabolas cross 0.69 eV up, which is the classical barrier to capture without light. Any error in HSE06's gap passes into these energies. This capture is at the level (0/−1), 3.54 eV above the valence-band top and 1.52 eV below the conduction-band bottom. That isn't among the levels above, since the state at a charge of 0 misses being stable by 0.21 eV where it comes nearest. In that state, with one unpaired electron and 46% of the atoms' spin on one Se, it has 5 O at 1.88 to 2.23 Å, and 2 O atoms have moved 0.8 Å towards it.", "Much of the conduction-band bottom lies on La, whose 4f levels r²SCAN misplaces, so the defect's levels are less sure than usual. At a charge of −1 the defect has more electrons than its kind usually holds. The extra electrons may be trapped on the host's atoms beside it, and no run shows whether they would be lower if trapped far away.", "A charge more negative than 0 would be unusual for this defect, and isn't counted. Whether a charge more negative than +1 is stable isn't known, since that turns on an energy that this method can't give.", "These numbers aren't settled, and are only for information. With the Fermi level at the valence-band top, the formation energy came out at 1.82 eV at a charge of 0 and 5.36 eV at −1. Counted from the valence-band top, the runs put the level (+1/−1) at 3.74 eV.", "O₂ is taken as no richer than at 1000 K and 1 bar, and all else is at 0 K. With the Fermi level less than 2.13 eV above the valence-band top its energy is below zero, so it would form until it had pushed the Fermi level back.", "The remaining notes are on the crystal's structure and ground state.", "Learned potentials relaxed some other structures of this formula and put them higher, and DFT didn't calculate them, so one may still be lower."], "on_the_method": {"known_error": "This sort of defect wasn't checked systematically, but donors' levels deeper than 0.1 eV were 0.4 eV from measured ones on average, and anion vacancies' 0.6 eV; formation energies were 0.5 eV off for Schottky and Frenkel pairs, nearly all in halides, and a like calculation of neutral oxygen vacancies was 0.8 eV off."}}, "run_times": {"this_property": ["Our DFT code, r²SCAN single point (56 atoms, 12 k-points): 23 s on 4 vCPUs (AMD EPYC).", "Our DFT code, HSE06 single point with band energies (56 atoms, 8 k-points, bands at 1 k-point): 6.2 min on 32 vCPUs (AMD EPYC).", "Our DFT code, r²SCAN single point with band energies (56 atoms, 24 k-points, bands at 4 k-points): 18 s on 16 vCPUs (AMD EPYC).", "Our DFT code, r²SCAN DFPT Γ-point phonons, permittivity and Born charges with their ground state (56 atoms, 12 k-points, further k-points of its own for the field's response): 3.9 min on 16 vCPUs (AMD EPYC).", "pydefect, finite-size charge corrections, 8 runs: 2 to 4 s each on 4 vCPUs, summing to 20 s.", "Its runs, timed or not, include those on the perfect crystal, and any on an element, but not those behind its hull of competing phases."]}}